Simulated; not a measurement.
{"what": "Decomposition of Ru(cymene)(chd) in the gas", "formula": "RuC16H22", "abbreviations": {"cymene": "p-cymene, C10H14", "chd": "1,3-cyclohexadiene, C6H8"}, "about": "The first step by which one uncharged molecule falls into two, in the gas, which competes with atomic layer deposition. Routes of several steps, chains of radicals, reactions between molecules and those on surfaces weren't searched, and any of them can be far faster. The molecule is a precursor, a co-reactant or a possible by-product of a cycle that deposits a conductor, and may never have been made. Formulas show which atoms are joined, and no multiple bonds.", "method": {"program": "The DFT code, in Gaussian basis sets, with all electrons and scalar relativity (X2C), but for the values that are marked as in plane waves.", "search": "The learned potential OrbMol-v2 searched each species' shapes, conformers and spins. It also ranked the breaking of every bond outside a ring, and the usual eliminations, in which an atom or group moves through a ring of up to six to another that then leaves. It sought the saddles of up to six with low products. DFT followed the loss of each ligand from a metal, and what the potential found likeliest of the rest. Retro-ene steps, those that break two bonds of a ring, and most within one alkyl group weren't searched.", "structures": "The lowest few forms of each low spin, and the saddles, were relaxed in PBE0-D3(BJ), which also gave the harmonic vibrations. That used x2c-TZVPPall on C and H, and the energies' basis on other atoms.", "energies": "Single points on those structures, each with a search for lower electronic states, in x2c-TZVPPall (quadruple zeta from K on) with added diffuse functions, and with no counterpoise correction. Open shells are unrestricted, and so is a singlet where that lowers it. Each species has the spin that is lowest in ωB97M-V, which is the main method, and a saddle has the molecule's. ωB97M(2) is a double hybrid, which can fail badly for a partly filled d shell.", "CCSD(T)": "On restricted Hartree–Fock orbitals, in x2c-TZVPPall, plus MP2's change on going to x2c-QZVPPall with added diffuse functions. Hf to Hg instead have cc-pwCVTZ-PP and cc-pwCVQZ-PP, with core potentials. The valence is correlated, with any shells just under it. It isn't extrapolated to a complete basis.", "plane_waves": "Four functionals that are used on metals' surfaces are shown for comparison, and enter no rate. They are PAW single points on the same structures and spins, with 10 Å or more between periodic images, and cutoffs centred on 510 or 570 eV. RPBE has no dispersion, and optB88-vdW is close kin to rev-vdW-DF2, so their agreement shows little.", "thermal_terms": "An ideal gas of rigid rotors with unscaled harmonic vibrations, in one conformer. The entropy of modes under about 100 cm⁻¹ is damped by Grimme's formula. All the methods share these terms, and the spin–orbit shift.", "charges_and_bond_orders": "Intrinsic charges come from the DFT code's own form of intrinsic atomic orbitals, and bond orders are Wiberg–Mayer indices in similar orbitals.", "rates": "A channel with a saddle has transition-state theory's rate, with no tunnelling. One without is a rough ceiling, as no path was calculated: the equilibrium constant, times the rate at which its products would rejoin at every collision of hard spheres 5 Å across. That ceiling and kT/h cap every channel. A barrier to rejoining, a change of spin or the need to line up can make the real rate lower by powers of ten. Each is then slowed to 100 Pa of N2 by Lindemann and Hinshelwood's formula, with strong collisions and harmonic states. They're forward rates alone, and an error of 10 kJ/mol changes one 8-fold at 300 °C. The shared entropies' error can be tenfold too, and isn't in the spread."}, "check_against_measurements": "On 25 measured binding enthalpies of neutral ligands (mostly CO on transition metals, and amines and ethers on group 13), ωB97M-V is off by a mean of 13 kJ/mol (12%), and misses the marks that were set beforehand. On 36 measured main-group bond enthalpies (nearly all to H, halogens or alkyls, and none of them to Ga or In), ωB97M-V is off by a mean of 10 kJ/mol (3.1%), and passes the marks that were set beforehand. Those had too few cases like this molecule's fastest channel to check it. Against 5 measured rates of silanes' and aluminium alkyls' eliminations at high pressure, the rates were off by a mean factor of 18.1 in ωB97M-V, 19.8 in PBE0-D3(BJ) and 86.0 in r²SCAN-D4. As free-energy barriers, in ωB97M-V, 8 differences between them of over 0.2 eV (0.68 on average) were 29% off, and 100% had the right sign. So ωB97M-V missed our pass mark (tenfold, with differences under 50% off and 85% right in sign). No transition metal's rate was checked, nor the slowing at low pressure.", "searched": {"starts_of_the_molecule": 42, "channels_ranked_by_the_learned_potential": 13, "saddles_sought": 0, "saddles_that_it_found": 0}, "doubts": ["A cyclic diene can pass its hydrogens to the metal and on to another ligand, or lose them as H2, in several steps, which the total lacks.", "Some of these results are doubtful; see the notes after them."], "channels": [{"reaction": "Ru(cymene)(chd) → Ru(chd) + cymene", "how": "a ligand leaves the metal", "products_less_the_molecule": {"enthalpy_at_298_K_kJ_per_mol": {"ωB97M-V": 315.2, "PBE0-D3(BJ)": 311.7, "r²SCAN-D4": 318.7, "ωB97M(2)": 371.3, "CCSD(T)": 348.8}, "agreement": "They agree on its sign, and span 60 kJ/mol, or 19% of ωB97M-V's.", "the_same_in_plane_waves": {"rev-vdW-DF2": 316.2, "r²SCAN+rVV10": 330.2, "optB88-vdW": 304.6, "RPBE": 226.0}, "spin–orbit_shift_within_those_kJ_per_mol (self-consistent two-component PBE0's)": -0.4, "PBE0-D3(BJ)_entropy_at_298_K_and_1_bar_J_per_mol_K": 216}, "ceiling_on_the_forward_rate_at_300_°C": {"log10_per_s_in_100_Pa_of_N2": {"ωB97M-V": -7.8, "PBE0-D3(BJ)": -7.5, "r²SCAN-D4": -8.2, "ωB97M(2)": -13.0, "CCSD(T)": -10.9}, "in_ωB97M-V": {"at_high_pressure": {"log10_per_s": -7.8, "Arrhenius_energy_kJ_per_mol": 311, "log10_of_the_prefactor_per_s": 20.5}, "log10_of_the_share_of_10_Pa_of_this_reactant_that_this_step_alone_would_split_at_equilibrium": -6.7}}}, {"reaction": "Ru(cymene)(chd) → Ru(cymene) + chd", "how": "a ligand leaves the metal", "products_less_the_molecule": {"enthalpy_at_298_K_kJ_per_mol": {"ωB97M-V": 343.7, "PBE0-D3(BJ)": 352.7, "r²SCAN-D4": 366.6, "ωB97M(2)": 409.6, "CCSD(T)": 386.5}, "agreement": "They agree on its sign, and span 66 kJ/mol, or 19% of ωB97M-V's.", "the_same_in_plane_waves": {"rev-vdW-DF2": 379.6, "r²SCAN+rVV10": 375.7, "optB88-vdW": 366.1, "RPBE": 293.7}, "spin–orbit_shift_within_those_kJ_per_mol (self-consistent two-component PBE0's)": -0.5, "PBE0-D3(BJ)_entropy_at_298_K_and_1_bar_J_per_mol_K": 223}, "spin": "Reaching the products' lowest spins needs a change of spin, whose crossing wasn't calculated.", "ceiling_on_the_forward_rate_at_300_°C": {"log10_per_s_in_100_Pa_of_N2": {"ωB97M-V": -9.9, "PBE0-D3(BJ)": -10.7, "r²SCAN-D4": -12.0, "ωB97M(2)": -15.9, "CCSD(T)": -13.8}, "in_ωB97M-V": {"at_high_pressure": {"log10_per_s": -9.9, "Arrhenius_energy_kJ_per_mol": 342, "log10_of_the_prefactor_per_s": 21.3}, "log10_of_the_share_of_10_Pa_of_this_reactant_that_this_step_alone_would_split_at_equilibrium": -7.8}}}, {"reaction": "Ru(cymene)(chd) → Ru(cyclo[C(CH3)CHCHC(CHCH3)CHCH])(chd) + CH3", "how": "a covalent bond breaks", "products_less_the_molecule": {"enthalpy_at_298_K_kJ_per_mol": {"ωB97M-V": 334.9, "PBE0-D3(BJ)": 316.4, "r²SCAN-D4": 285.6, "ωB97M(2)": 338.1}, "agreement": "They agree on its sign, and span 53 kJ/mol, or 16% of ωB97M-V's.", "the_same_in_plane_waves": {"rev-vdW-DF2": 308.8, "r²SCAN+rVV10": 288.0, "optB88-vdW": 301.6, "RPBE": 264.9}, "PBE0-D3(BJ)_entropy_at_298_K_and_1_bar_J_per_mol_K": 182}, "ceiling_on_the_forward_rate_at_300_°C": {"log10_per_s_in_100_Pa_of_N2": {"ωB97M-V": -10.9, "PBE0-D3(BJ)": -9.2, "r²SCAN-D4": -6.4, "ωB97M(2)": -11.2}, "in_ωB97M-V": {"at_high_pressure": {"log10_per_s": -10.9, "Arrhenius_energy_kJ_per_mol": 336, "log10_of_the_prefactor_per_s": 19.7}, "log10_of_the_share_of_10_Pa_of_this_reactant_that_this_step_alone_would_split_at_equilibrium": -8.4}}}], "these_channels_together": {"conditions": "10 Pa of the vapour in 100 Pa of N2. In ωB97M-V at 300 °C the fastest is Ru(cymene)(chd) → Ru(chd) + cymene, which has only a ceiling. It's for single molecules, with no oligomer counted.", "fastest_of_them_at_300_°C": {"ωB97M-V": "Ru(cymene)(chd) → Ru(chd) + cymene", "PBE0-D3(BJ)": "Ru(cymene)(chd) → Ru(chd) + cymene", "r²SCAN-D4": "Ru(cymene)(chd) → Ru(cyclo[C(CH3)CHCHC(CHCH3)CHCH])(chd) + CH3", "ωB97M(2)": "Ru(cymene)(chd) → Ru(cyclo[C(CH3)CHCHC(CHCH3)CHCH])(chd) + CH3"}, "log10_of_the_ceiling_on_the_forward_rate_per_s": {"100 °C": {"ωB97M-V": -23.1, "PBE0-D3(BJ)": -22.6, "r²SCAN-D4": -20.4, "ωB97M(2)": -27.7}, "200 °C": {"ωB97M-V": -13.9, "PBE0-D3(BJ)": -13.5, "r²SCAN-D4": -11.9, "ωB97M(2)": -17.7}, "300 °C": {"ωB97M-V": -7.8, "PBE0-D3(BJ)": -7.5, "r²SCAN-D4": -6.4, "ωB97M(2)": -11.2}, "400 °C": {"ωB97M-V": -3.6, "PBE0-D3(BJ)": -3.4, "r²SCAN-D4": -2.5, "ωB97M(2)": -6.6}}, "spread_across_methods_in_powers_of_ten": {"100 °C": 7.4, "200 °C": 5.8, "300 °C": 4.8, "400 °C": 4.1}, "°C_at_which_the_ceiling_on_the_forward_rate_reaches_0.01_per_s": {"ωB97M-V": 450, "PBE0-D3(BJ)": 440, "r²SCAN-D4": 415, "ωB97M(2)": 545}, "°C_at_which_Ru(cymene)(chd) → Ru(chd) + cymene_alone_would_split_1%_of_10_Pa_of_its_reactant_at_equilibrium": {"ωB97M-V": 585, "PBE0-D3(BJ)": 575, "r²SCAN-D4": 595, "ωB97M(2)": 740, "CCSD(T)": 680}}, "species": [{"species": "Ru(cymene)(chd)", "spin_in_ωB97M-V": "singlet", "spins_relaxed_in_DFT": ["singlet"], "in_PBE0-D3(BJ)": {"ligands": [{"ligand": "cymene", "count": 1, "distances_Å": {"Ru–C": [2.178, 2.198, 2.202, 2.211, 2.225, 2.225]}, "summed_bond_order": 1.8, "intrinsic_charge_e": -0.15}, {"ligand": "chd", "count": 1, "distances_Å": {"Ru–C": [2.117, 2.121, 2.149, 2.153]}, "summed_bond_order": 1.97, "intrinsic_charge_e": -0.43}], "centre's_charge_e": {"intrinsic": 0.58, "Bader": 0.61}, "dipole_moment_D": 2.15, "highest_filled_level_eV": -5.27, "orbital_gap_eV": 5.02, "zero_point_energy_kJ_per_mol": 891.3, "entropy_at_298_K_J_per_mol_K": 537, "atoms_Å": "Ru 0.000 0.000 0.000; C -3.298 0.756 -0.278; H -3.954 1.573 -0.592; H -3.537 0.513 0.758; H -3.529 -0.114 -0.894; C -1.861 1.144 -0.419; C -1.159 1.750 0.651; H -1.656 1.882 1.604; C 0.199 2.131 0.519; H 0.711 2.539 1.380; C 0.911 1.899 -0.673; C 2.352 2.291 -0.863; H 2.776 1.566 -1.566; C 3.170 2.227 0.417; H 4.228 2.381 0.197; H 3.053 1.260 0.906; H 2.872 3.007 1.122; C 2.439 3.676 -1.501; H 1.886 3.717 -2.441; H 3.478 3.946 -1.704; H 2.018 4.431 -0.832; C 0.195 1.289 -1.745; H 0.728 1.051 -2.657; C -1.168 0.952 -1.638; H -1.668 0.471 -2.469; C 0.013 -2.110 -0.212; H -0.652 -2.609 -0.907; C -0.399 -1.763 1.101; H -1.395 -1.984 1.467; C 0.569 -0.994 1.819; H 0.227 -0.550 2.751; C 2.020 -1.421 1.818; H 2.157 -2.281 2.486; H 2.631 -0.617 2.236; C 2.468 -1.759 0.397; H 3.272 -1.091 0.078; H 2.879 -2.775 0.346; C 1.307 -1.616 -0.561; H 1.575 -1.695 -1.612"}}, {"species": "Ru(chd)", "spin_in_ωB97M-V": "singlet", "spins_relaxed_in_DFT": ["singlet", "triplet"], "in_PBE0-D3(BJ)": {"ligands": [{"ligand": "chd", "count": 1, "distances_Å": {"Ru–C": [2.034, 2.034, 2.064, 2.065]}, "summed_bond_order": 2.76, "intrinsic_charge_e": -0.24}], "centre's_charge_e": {"intrinsic": 0.24, "Bader": 0.33}, "atoms_Å": "Ru 0.000 0.000 0.000; C 1.580 1.257 0.241; H 2.229 1.222 1.110; C 0.351 1.988 0.255; H 0.025 2.533 1.135; C -0.449 1.791 -0.921; H -1.472 2.165 -0.868; C 0.182 1.859 -2.294; H -0.515 1.438 -3.023; H 0.335 2.905 -2.589; C 1.505 1.081 -2.309; H 1.465 0.278 -3.051; H 2.341 1.726 -2.605; C 1.771 0.475 -0.949; H 2.591 -0.242 -0.919"}}, {"species": "cymene", "spin_in_ωB97M-V": "singlet", "in_PBE0-D3(BJ)": {"bond_lengths_Å": {"C–H": [1.08, 1.09], "C–C": [1.38, 1.39, 1.5, 1.51, 1.52]}, "atoms_Å": "C 0.000 0.000 0.000; H -0.393 -0.407 -0.935; H 0.988 0.411 -0.218; H -0.647 0.823 0.303; C 0.072 -1.054 1.062; C -0.671 -0.959 2.230; H -1.317 -0.101 2.382; C -0.602 -1.944 3.206; H -1.194 -1.843 4.110; C 0.213 -3.057 3.051; C 0.285 -4.122 4.116; H -0.391 -3.814 4.920; C -0.196 -5.472 3.594; H 0.452 -5.834 2.792; H -0.187 -6.220 4.391; H -1.210 -5.404 3.198; C 1.688 -4.233 4.704; H 2.407 -4.547 3.944; H 1.713 -4.971 5.509; H 2.025 -3.276 5.105; C 0.960 -3.151 1.878; H 1.609 -4.006 1.721; C 0.891 -2.171 0.905; H 1.485 -2.272 0.002"}}, {"species": "Ru(cymene)", "spin_in_ωB97M-V": "triplet", "spins_relaxed_in_DFT": ["singlet", "triplet", "quintet"], "other_low_spins'_electronic_energies_over_it_kJ_per_mol": {"broken-symmetry singlet": {"ωB97M-V": 29.9, "PBE0-D3(BJ)": 33.4, "r²SCAN-D4": 31.9, "ωB97M(2)": 28.4}}, "in_PBE0-D3(BJ)": {"ligands": [{"ligand": "cymene", "count": 1, "distances_Å": {"Ru–C": [2.215, 2.217, 2.224, 2.227, 2.233, 2.252]}, "summed_bond_order": 2.12, "intrinsic_charge_e": -0.38}], "centre's_charge_e": {"intrinsic": 0.38, "Bader": 0.33}, "atoms_Å": "Ru 0.000 0.000 0.000; C 0.424 1.561 -3.042; H -0.640 1.642 -3.266; H 0.757 2.511 -2.623; H 0.953 1.412 -3.988; C 0.694 0.430 -2.099; C -0.122 -0.732 -2.100; H -0.976 -0.782 -2.765; C 0.169 -1.826 -1.245; H -0.464 -2.705 -1.265; C 1.281 -1.793 -0.360; C 1.613 -3.001 0.480; H 0.701 -3.606 0.530; C 2.017 -2.655 1.905; H 2.167 -3.564 2.491; H 2.953 -2.093 1.932; H 1.249 -2.051 2.393; C 2.693 -3.836 -0.206; H 2.393 -4.115 -1.217; H 2.896 -4.750 0.357; H 3.625 -3.270 -0.279; C 2.094 -0.627 -0.357; H 2.950 -0.566 0.303; C 1.804 0.466 -1.214; H 2.439 1.344 -1.194"}}, {"species": "chd", "spin_in_ωB97M-V": "singlet", "in_PBE0-D3(BJ)": {"bond_lengths_Å": {"C–H": [1.08, 1.09, 1.1], "C–C": [1.33, 1.46, 1.5, 1.52]}, "atoms_Å": "C 0.000 0.000 0.000; H 0.050 1.006 0.400; C -1.059 -0.330 -0.946; H -1.884 0.361 -1.071; C -0.996 -1.452 -1.667; H -1.762 -1.681 -2.400; C 0.181 -2.370 -1.533; H -0.088 -3.392 -1.805; H 0.949 -2.053 -2.254; C 0.758 -2.335 -0.123; H 0.102 -2.897 0.558; H 1.725 -2.841 -0.098; C 0.875 -0.931 0.388; H 1.640 -0.699 1.121"}}, {"species": "Ru(cyclo[C(CH3)CHCHC(CHCH3)CHCH])(chd)", "spin_in_ωB97M-V": "doublet", "spins_relaxed_in_DFT": ["doublet"], "in_PBE0-D3(BJ)": {"ligands": [{"ligand": "cyclo[C(CH3)CHCHC(CHCH3)CHCH]", "count": 1, "distances_Å": {"Ru–C": [2.198, 2.206, 2.206, 2.211, 2.219, 2.301]}, "summed_bond_order": 1.73, "intrinsic_charge_e": -0.2}, {"ligand": "chd", "count": 1, "distances_Å": {"Ru–C": [2.116, 2.127, 2.133, 2.153]}, "summed_bond_order": 1.97, "intrinsic_charge_e": -0.39}], "centre's_charge_e": {"intrinsic": 0.59, "Bader": 0.62}, "atoms_Å": "Ru 0.000 0.000 0.000; C -0.329 0.185 -4.262; H 0.269 1.045 -4.582; H -0.904 -0.156 -5.121; H 0.384 -0.610 -4.006; C -1.214 0.515 -3.118; H -2.267 0.270 -3.181; C -0.746 1.058 -1.902; C 0.644 1.306 -1.647; H 1.373 1.095 -2.418; C 1.071 1.893 -0.438; H 2.125 2.092 -0.284; C 0.168 2.115 0.624; C 0.640 2.673 1.927; H 0.554 3.763 1.931; H 1.684 2.418 2.108; H 0.046 2.284 2.755; C -1.202 1.800 0.428; H -1.907 1.942 1.236; C -1.631 1.254 -0.796; H -2.668 0.965 -0.911; C 1.364 -1.545 0.478; H 2.386 -1.530 0.120; C 0.306 -2.083 -0.299; H 0.476 -2.482 -1.292; C -0.989 -1.893 0.270; H -1.832 -2.119 -0.379; C -1.223 -2.180 1.737; H -1.318 -3.261 1.897; H -2.178 -1.742 2.035; C -0.084 -1.604 2.579; H -0.469 -0.879 3.300; H 0.406 -2.390 3.167; C 0.927 -0.918 1.688; H 1.678 -0.335 2.217"}}, {"species": "CH3", "spin_in_ωB97M-V": "doublet", "in_PBE0-D3(BJ)": {"bond_lengths_Å": {"C–H": [1.08]}, "atoms_Å": "C 0.000 0.000 0.000; H 0.208 0.568 0.894; H -0.318 -1.029 0.076; H 0.110 0.460 -0.970"}}], "relaxed_again_in_plane_waves": {"method": "From the same search, relaxed in rev-vdW-DF2 with the spin held, and with vibrations by finite differences. Its entropy is harmonic, at 1 bar, with softer modes raised to 50 cm⁻¹.", "species": [{"species": "Ru(cymene)(chd)", "in_rev-vdW-DF2": {"spin": "singlet", "entropy_at_298_K_J_per_mol_K": 553, "wavenumbers_cm⁻¹_(imaginary_as_negative)": "16 46 70 99 114 134 150 167 186 223 238 259 273 296 326 353 372 379 400 402 422 433 459 503 515 548 568 623 629 658 675 786 793 806 814 824 839 842 861 874 877 882 891 903 912 940 965 978 987 995 1011 1016 1040 1046 1072 1091 1097 1120 1127 1133 1160 1187 1196 1219 1240 1261 1282 1294 1306 1308 1344 1357 1364 1368 1378 1382 1408 1410 1430 1433 1436 1438 1440 1450 1452 1456 1464 1478 1511 2881 2895 2914 2934 2935 2935 2942 2955 2994 2999 3005 3010 3011 3011 3020 3024 3054 3062 3068 3071 3075 3098"}}]}, "notes_on_the_results": {"doubts": ["ωB97M-V's energy of Ru(cymene)(chd) → Ru(chd) + cymene is 34 kJ/mol below CCSD(T)'s 356 (both electronic), so the main value is unsure.", "The energy of Ru(cymene)(chd) → Ru(chd) + cymene by ωB97M(2) lies 53 kJ/mol outside the other functionals' 318 to 325 (all electronic). Either side may be wrong.", "ωB97M-V's energy of Ru(cymene)(chd) → Ru(cymene) + chd is 43 kJ/mol below CCSD(T)'s 393 (both electronic), so the main value is unsure.", "The energy of Ru(cymene)(chd) → Ru(cymene) + chd by ωB97M(2) lies 43 kJ/mol outside the other functionals' 350 to 373 (all electronic). Either side may be wrong."]}, "run_times": ["search over shapes, conformers and spins, with the learned potential OrbMol-v2, 3 runs (25 to 39 atoms): 220 to 259 s each on 16 vCPUs (AMD EPYC).", "rev-vdW-DF2 relaxations and vibrations in plane waves, in the DFT code (39 atoms): 4,267 s on 16 vCPUs (AMD EPYC).", "single points in four functionals in plane waves, in the DFT code, 5 runs (24 to 39 atoms): 89 to 123 s each on 16 vCPUs (AMD EPYC).", "PBE0-D3(BJ) relaxations and vibrations, in the DFT code, 3 runs (25 to 39 atoms): 801 to 1,704 s each on 16 vCPUs (AMD EPYC).", "single points in four functionals, with PBE0's charges and bond orders, in the DFT code, 4 runs (25 to 39 atoms): 277 to 665 s each on 16 vCPUs (AMD EPYC).", "survey of the ways to fall apart, with the learned potential OrbMol-v2 (39 atoms): 163 s on 16 vCPUs (AMD EPYC).", "PBE0 single points without and with spin–orbit coupling, in the DFT code, 2 runs (35 to 39 atoms): 23 to 281 s each on 16 vCPUs (AMD EPYC).", "CCSD(T) in a triple-zeta basis, and MP2 in a quadruple-zeta one, in the DFT code, 2 runs (25 to 39 atoms): 265 to 270 s each on one H200.", "search over shapes, conformers and spins, with the learned potential OrbMol-v2, 4 runs (4 to 24 atoms): 16 to 69 s each on 4 vCPUs (AMD EPYC, Intel Xeon).", "PBE0-D3(BJ) relaxations and vibrations, in the DFT code, 2 runs (15 to 24 atoms): 60 to 211 s each on 8 vCPUs (AMD EPYC).", "single points in four functionals, with PBE0's charges and bond orders, in the DFT code, 2 runs (15 to 24 atoms): 72 to 467 s each on 8 vCPUs (AMD EPYC).", "PBE0 single points without and with spin–orbit coupling, in the DFT code, 3 runs (4 to 15 atoms): 3 to 47 s each on 4 vCPUs (AMD EPYC).", "CCSD(T) in a triple-zeta basis, and MP2 in a quadruple-zeta one, in the DFT code, 2 runs (14 to 15 atoms): 28 to 255 s each on 16 vCPUs (AMD EPYC).", "single points in four functionals in plane waves, in the DFT code, 3 runs (4 to 15 atoms): 67 to 136 s each on 8 vCPUs (AMD EPYC).", "PBE0 single points without and with spin–orbit coupling, in the DFT code, 2 runs (24 to 25 atoms): 9 to 237 s each on 8 vCPUs (AMD EPYC).", "CCSD(T) in a triple-zeta basis, and MP2 in a quadruple-zeta one, in the DFT code (24 atoms): 316 s on 32 vCPUs (AMD EPYC).", "single points in four functionals in plane waves, in the DFT code, in which at least one calculation stopped for want of memory (24 atoms): 60 s on 8 vCPUs (AMD EPYC).", "PBE0-D3(BJ) relaxations and vibrations, in the DFT code, 2 runs (4 to 14 atoms): 8 to 45 s each on 4 vCPUs (AMD EPYC).", "single points in four functionals, with PBE0's charges and bond orders, in the DFT code, 2 runs (4 to 14 atoms): 8 to 57 s each on 4 vCPUs (AMD EPYC).", "CCSD(T) in a triple-zeta basis, and MP2 in a quadruple-zeta one, in the DFT code (4 atoms): 4 s on 4 vCPUs (AMD EPYC)."]}